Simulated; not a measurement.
{"formula": "Rb2Fe(SO4)2·6H2O", "space_group": "P2_1/c", "property": "magnetic ground state among collinear orders", "method": {"name": "r²SCAN+U (U = 2.5 eV on Fe)", "program": "dft", "known_error": "On oxides and halides with a U in our tests, it told rightly whether a magnet has a net moment or is an antiferromagnet in 158 of 184, missed measured ordered moments by 0.3 μB on average, and gave an order to 10 of 11 that really have none. Its competing phases and elements may have used any of our builds. Put on one zero, their energies agreed within 0.13 meV per atom in nine of ten, but about one magnetic run in fifty ended in another state."}, "notes": ["The moments are spins alone, and a site's is that within a sphere whose radius is about 0.4 of its atom's shortest bond.", "In our tests on oxides, the gap in r²SCAN with a U missed measured ones by 0.5 eV on average, and was about as often too wide as too narrow."], "caution": "Some of these results are doubtful; see the notes after them.", "structure": {"cell": {"a": 6.275, "b": 12.416, "c": 9.17, "beta": 105.29}, "sites": [["Rb", "4e", 0.3457, 0.1506, 0.6299], ["Fe", "2a", 0, 0, 0], ["H", "4e", 0.0133, 0.6891, 0.6529], ["H", "4e", 0.0785, 0.5996, 0.7779], ["H", "4e", 0.0954, 0.1283, 0.2484], ["H", "4e", 0.3235, 0.0971, 0.2165], ["H", "4e", 0.325, 0.645, 0.5274], ["H", "4e", 0.3375, 0.5632, 0.4], ["S", "4e", 0.2711, 0.6377, 0.0971], ["O", "4e", 0.0165, 0.1142, 0.8242], ["O", "4e", 0.0574, 0.6749, 0.1208], ["O", "4e", 0.1702, 0.1182, 0.1684], ["O", "4e", 0.2331, 0.5727, 0.9577], ["O", "4e", 0.2985, 0.569, 0.4968], ["O", "4e", 0.3903, 0.57, 0.2271], ["O", "4e", 0.4118, 0.7322, 0.0878]], "relaxed_in": "r²SCAN+U (U = 2.5 eV on Fe)", "starting_structure": "a calculated one from the Materials Project"}, "values": {"magnetic_order": "ferromagnetic", "kind_of_order_is_decided_in_this_method": false, "net_moment_μB_per_formula_unit": 4.0, "magnetisation_T": 0.14, "site_moments_μB": {"Fe": 3.48}}, "ground_state": {"method": "r²SCAN+U", "program": "dft", "energy_above_hull_meV_per_atom": 0}, "notes_on_the_results": {"notes": ["The lowest orders that were compared lie within 1 meV per magnetic atom of each other, so in this method the crystal would order only below about 10 K, if at all, unless other pairs of spins couple more strongly.", "The magnetic order is undecided, since the lowest states are too close to rank with confidence. One of them has opposed spins and no net moment, and the values are for another.", "This is the lowest state found from seven collinear starts. With the full k-points, and relaxed only where that promised a gain, the best other state, in which the share of Fe–Fe pairs that are opposed is none at 6.28 Å and all at 7.72 Å, lies within 0.1 meV per Fe of it.", "The electrons with a U may settle in several states, and this is the lowest that a search found in this cell."]}}